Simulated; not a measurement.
{"formula": "Na2BaPuCl8", "space_group": "P2/m", "property": "band gap", "method": {"name": "HSE06, without phonons or spin–orbit coupling", "program": "dft", "known_error": "We have no test on such magnets, and in our tests on four magnetic dioxides of actinides HSE06 missed the measured gap by 0.3 eV on average."}, "notes": ["The least direct gap is taken within one spin.", "Spin–orbit coupling, which is left out, splits a partly filled f shell, and may change this gap markedly.", "Coordinates of k are in the reciprocal axes of the conventional cell.", "The remaining notes are on the crystal's structure and ground state.", "A partly filled 5f shell has several states in r²SCAN, and a calculation can end in one that is up to 0.1 eV per atom above the lowest, with another gap and another ranking of the magnetic orders.", "r²SCAN puts the filled 5f levels of plutonium too high and the empty ones too low, so the real gap may be much wider than r²SCAN's, as it was by 1.5 to 2 eV in our tests of three dioxides.", "r²SCAN+rVV10 can choose the wrong magnetic order, or give one to a crystal that really has none."], "caution": "The crystal's structure or ground state is in some doubt; see the notes after the results.", "values": {"band_gap_eV": 1.52, "gap_type": "indirect", "valence_top_at": "Γ", "conduction_bottom_at": "zone-boundary point k = (0.5, 0, 0)", "least_direct_gap_eV": 1.59, "least_direct_gap_at": "zone-boundary point k = (0.5, 0, 0)", "band_gap_with_spin_orbit_eV": null}, "structure": {"cell": {"a": 4.848, "b": 9.5, "c": 6.955, "beta": 90.71}, "sites": [["Na", "2i", 0, 0.2395, 0], ["Ba", "1g", 0.5, 0, 0.5], ["Pu", "1h", 0.5, 0.5, 0.5], ["Cl", "2m", 0.005, 0, 0.7628], ["Cl", "2n", 0.0028, 0.5, 0.7193], ["Cl", "4o", 0.4971, 0.2834, 0.2524]], "relaxed_in": "r²SCAN+rVV10", "starting_structure": "a calculated one from the Alexandria database"}, "ground_state": {"method": "r²SCAN+rVV10", "program": "dft", "energy_above_hull_meV_per_atom": 60, "band_gap_eV": 0.51, "band_gap_with_spin_orbit_eV": 0.67, "magnetic_order": "ferromagnetic", "kind_of_order_is_decided_in_this_method": false}, "notes_on_the_results": {"notes": ["Both edges belong to the majority spin.", "HSE06 with spin–orbit coupling isn't set up here for magnets. The change that the coupling makes in r²SCAN+rVV10 would leave a gap of 1.68 eV, but what it does to this partly filled shell there needn't hold in HSE06.", "The remaining notes are on the crystal's structure and ground state.", "The crystal's relaxation moved far from the starting structure.", "The ground state's moments on plutonium are the spins alone, without the orbital moments that spin–orbit coupling brings. The real moments on plutonium, and their order, may be quite different, or they may vanish.", "The magnetic order is undecided, since the lowest states are too close to rank with confidence."]}, "run_times": {"this_property": ["HSE06 single point with band energies, 2 runs (12 atoms, 24 k-points, bands at 6 k-points, spin-polarised): 3.5 to 3.7 min each on 16 vCPUs.", "PBEsol+U single point, 2 runs (12 atoms, 12 k-points, spin-polarised): 11 to 14 s each on 4 vCPUs (Intel Xeon).", "PBEsol+U search for the lowest filling of the orbitals (12 atoms, 12 k-points, spin-polarised, light settings): 35 s on 4 vCPUs (Intel Xeon).", "Together these used 2.0 vCPU-hours."]}}